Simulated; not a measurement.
{"formula": "Y4In3Te8", "space_group": "C2/m", "property": "Bader charges", "method": {"name": "r²SCAN+rVV10, with Bader's analysis of the density", "program": "our DFT code", "known_error": "In our tests on over 100 crystals, our DFT code's and VASP's mean charges of an element differed by 0.01 e in the median, and by about 0.3 e at most, in perchlorates, where our DFT code's match a calculation with all the electrons."}, "notes": ["Sites are numbered by element in the order of the structure's list, and are given only where an element's atoms differ by 0.05 e or more.", "A Bader charge is not an oxidation state: in a salt it's usually smaller, and in an alloy it also counts how the atoms share the space.", "Our own script averages the atoms' charges, and gives any maximum of the density on a bond between two like atoms of a non-metal or metalloid to those atoms.", "Electrons between the atoms, as in an electride, count as an atom's unless the density has a maximum there.", "The values leave out spin–orbit coupling."], "structure": {"cell": {"a": 12.558, "b": 12.454, "c": 8.745, "beta": 133.99}, "sites": [["Y", "2a", 0, 0, 0], ["Y", "2c", 0, 0, 0.5], ["Y", "4e", 0.25, 0.25, 0], ["In", "2d", 0, 0.5, 0.5], ["In", "4f", 0.25, 0.25, 0.5], ["Te", "4g", 0, 0.2505, 0], ["Te", "4h", 0, 0.2453, 0.5], ["Te", "4i", 0.2368, 0, 0.489], ["Te", "4i", 0.2445, 0, 0.9913]], "relaxed_in": "r²SCAN+rVV10", "starting_structure": "a calculated one from the Alexandria database"}, "values": {"mean_charges_e": {"Y": 1.84, "In": 0.58, "Te": -1.13}, "charges_of_unlike_sites_e": {"Y1": 1.84, "Y2": 1.8, "Y3": 1.85, "Te1": -1.13, "Te2": -1.14, "Te3": -1.01, "Te4": -1.26}, "mean_basin_volumes_Å3": {"Y": 17.1, "In": 24.4, "Te": 43.7}}, "ground_state": {"method": "r²SCAN+rVV10", "program": "our DFT code", "energy_above_hull_meV_per_atom": 90, "magnetic_order": "none"}, "run_times": {"this_property": ["Our DFT code, r²SCAN+rVV10 single point with Bader charges (15 atoms, 192 k-points): 41 s on 16 vCPUs (Intel Xeon)."]}}